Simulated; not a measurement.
{"step": "SiH* → H* + Si*", "face": "Ru(10-15)", "about": "Part of a network of reactions for the thermal atomic layer deposition of Ru on itself. The slab was cut from the crystal at rev-vdW-DF2's lattice (a = 2.711, c = 4.276 Å), and is 7.2 Å thick, with its lowest 50% of atoms held. It has narrow (0001) terraces, between steps of both close-packed sorts. In rev-vdW-DF2's tests of this slab with Cl, CO and an adatom, a finer k-mesh than the energies' moved an energy of adsorption by up to 0.01 eV (0.6%), a wider cell (where the site was the same) by 0.01 eV (0.6%), and more held layers by 0.13 eV (7.0%), where the percentages are of those energies' mean size.", "method": "Plane-wave PAW DFT in our DFT code. rev-vdW-DF2 made the structures and vibrations, from starts that learned potentials proposed, and r²SCAN+rVV10, optB88-vdW and RPBE are single points on those structures. optB88-vdW is close kin to rev-vdW-DF2, so their agreement shows little, and RPBE has no dispersion, so it binds large fragments too weakly. A star marks what is adsorbed. Each fragment is alone in its cell on a clean face, where a film that grows is crowded and rough. Energies are electronic, with no zero-point energy unless they say so. The slab is Ru80, with its lowest 40 atoms held, in a cell of 1.35 nm² by 22.5 Å, with a dipole correction. Its k-mesh is 2×2 shifted for structures and 3×3 for energies, which are extrapolated from a Gaussian smearing of 0.2 eV. Each energy had a search for lower electronic states. rev-vdW-DF2's also tested for a magnet, and the other methods have spin only where it found one. Wavenumbers are with the slab held still, so by the reduced mass the stretch of a bond to one of its atoms is too low, by up to about half where that atom is much the lighter. Reactants and products are each at their lowest found, and apart, from runs that aren't among those timed here. Atoms count as bonded within 1.22 times the sum of their covalent radii plus 0.1 Å, and hollows of different stacking aren't told apart.", "search": "The learned potential PET-MAD began 18 scans and 40 guesses with the bonds half made, and refined the lowest, which it also tried at 24 other places. Another learned potential climbed from 32 copies of the lowest tops. DFT tried 1 of the lowest paths, and a lower one may exist. Moves between sites and conformers are taken to be faster than the step. One calculator jumped between all these structures, which is the likely cause of any warning on its trajectory's energy.", "known_errors": ["Against 15 barriers of small molecules on Ru, Rh, Ir and NiAl, derived from measurements (three are those of functionals that match molecular beams, one of them RPBE), the mean absolute error was 0.41 eV (46% of the mean size) in rev-vdW-DF2, 0.50 (55%) in r²SCAN+rVV10, 0.35 (39%) in optB88-vdW and 0.16 (18%) in RPBE. On average rev-vdW-DF2 put the 7 from the gas 0.56 eV (77%) too low, the 5 splittings on the surface 0.29 eV (31%) too low and the 3 recombinations 0.28 eV (22%) too high. In rev-vdW-DF2, 29 differences between them of over 0.2 eV (0.87 on average) were 58% off, and 86% had the right sign. So rev-vdW-DF2 missed our pass mark (0.2 eV and 25%, with differences under 50% off and 85% right in sign). RPBE met it. Trends between faces are barely tested. No measured case had a halogen, a precursor or a large ligand, or was on Mo or a silicide.", "A random 162 steps were searched again on PET-MAD alone, about three times as hard and from another seed. In rev-vdW-DF2 its top was over 0.1 eV lower (about 14% of a typical barrier) in 24, and that much higher in 11. Only 10 of the lower ones were converged saddles that lead to the products, and those were at most 0.5 eV lower.", "As a test of the program alone, VASP made r²SCAN+rVV10 single points on the same structures for 1099 steps of smaller fragments without spin. Its barriers differed from our DFT code's by a mean 0.004 eV (0.6% of their mean size), and by at most 0.03."], "outcome": "The top is a saddle that was converged on DFT's forces, with a negative curvature along its mode. DFT relaxations from its two sides gave the structures before and after it. Those could stop at 0.05 eV/Å, so either may be a shelf and no true minimum.", "top_above_the_reactants_eV": {"rev-vdW-DF2": 0.02, "r²SCAN+rVV10": 0.02, "optB88-vdW": 0.02, "RPBE": 0.02, "range": "0.00 eV, of values near zero (0.00 eV without RPBE)"}, "reaction_energy_eV": {"rev-vdW-DF2": -0.42, "r²SCAN+rVV10": -0.44, "optB88-vdW": -0.43, "RPBE": -0.41, "range": "0.03 eV, 7% of their mean size (0.02 eV without RPBE)", "signs": "agree"}, "rates": {"about": "By transition-state theory, at kT/h over the highest in free energy of the top and the two sides, with no tunnelling, diffusion or count of equivalent paths. Where two fragments meet, a constant is per site, and is to be multiplied by both coverages. The adsorbate's atoms vibrate harmonically on a rigid slab, with imaginary modes and those under 50 cm⁻¹ raised to that, which understates the entropy of what is loosely bound.", "°C": [200, 300, 400], "forward": "In every method its free energy only falls, so it's at the theory's ceiling of kT/h, about 1e13 per s.", "backward": {"rev-vdW-DF2_zero_point_change_to_the_top_eV": -0.04, "rev-vdW-DF2_prefactor_over_the_top_at_300_°C_per_s": "1.1e+13", "log10_rate_constant_per_s": {"rev-vdW-DF2": [8.5, 9.4, 10.0], "r²SCAN+rVV10": [8.3, 9.2, 9.8], "optB88-vdW": [8.5, 9.3, 9.9], "RPBE": [8.6, 9.5, 10.1], "range": [0.3, 0.3, 0.3], "range_without_RPBE": [0.2, 0.2, 0.2]}}}, "in_rev-vdW-DF2": {"apart": {"SiH*": "Si to 5 Ru; H to 1 Ru", "H*": "H to 2 Ru", "Si*": "Si to 5 Ru"}, "along_the_path": {"before": {"eV_against_the_top_on_the_structures_mesh": -0.02, "parting_Si1–H2_Å": 1.77, "bonded": "Si to 5 Ru; H to 1 Ru"}, "top": {"eV_against_the_top_on_the_structures_mesh": 0.0, "parting_Si1–H2_Å": 2.08, "bonded": "Si to 5 Ru; H to 1 Ru"}, "after": {"eV_against_the_top_on_the_structures_mesh": -0.43, "parting_Si1–H2_Å": 3.58, "bonded": "Si to 5 Ru; H to 3 Ru"}}, "at_the_top": {"bonds_to_the_slab_Å": {"Si1–Ru(s)": [2.41, 2.41, 2.54, 2.54, 2.56], "H2–Ru(s)": [1.69]}, "bader_charge_e": 0.21, "bader_charges_e": {"Si1": 0.43, "H2": -0.21}, "work_function_eV": {"clean": 4.87, "with_it": 4.88}, "d_band_centre_of_the_bonded_atoms_when_clean_eV": -1.45, "largest_move_of_a_slab_atom_Å": 0.16, "wavenumbers_cm-1": "410i 235 240 268 299 1652", "structure_Å": "Si1 0.00 0.00 0.40; H2 -1.97 -0.22 1.03; Ru(s) 0.00 -1.43 -1.54; Ru(s) -0.31 1.39 -1.54; Ru(s) -2.34 -0.25 -0.62; Ru(s) 2.22 -1.13 -0.11; Ru(s) 1.92 1.58 -0.11"}}, "run_times": ["a search for a fragment's poses with the learned potential PET-MAD (82 atoms): 112 s on 16 vCPUs (AMD EPYC).", "a search for a step's saddles with the learned potential PET-MAD (82 atoms): 352 s on 16 vCPUs (Intel Xeon).", "rev-vdW-DF2 search for a saddle and its ends in our DFT code, with the learned potential PET-MAD choosing the steps (82 atoms): 438 s on 16 vCPUs (Intel Xeon).", "rev-vdW-DF2 relaxation of a slab in our DFT code (80 atoms): 45 s on 16 vCPUs (AMD EPYC).", "rev-vdW-DF2 single point on a slab in our DFT code, with a search for lower electronic states, 3 runs (80 to 82 atoms): 29 to 1,187 s each on 16 vCPUs (AMD EPYC, Intel Xeon).", "r²SCAN+rVV10 single point on a slab in our DFT code, with a search for lower electronic states, 2 runs (80 to 82 atoms): 156 to 300 s each on 16 vCPUs (AMD EPYC, Intel Xeon).", "optB88-vdW single point on a slab in our DFT code, with a search for lower electronic states, 2 runs (80 to 82 atoms): 51 to 54 s each on 16 vCPUs (AMD EPYC).", "RPBE single point on a slab in our DFT code, with a search for lower electronic states, 2 runs (80 to 82 atoms): 37 to 112 s each on 16 vCPUs (AMD EPYC, Intel Xeon).", "searches for saddles and their ends with a learned potential, and not DFT (82 atoms): 19 s on one shared H100.", "rev-vdW-DF2 force constants of an adsorbate by finite differences in our DFT code (82 atoms): 522 s on 16 vCPUs (Intel Xeon)."]}